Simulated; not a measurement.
{"formula": "BaYCuTe3", "space_group": "Cmcm", "property": "lattice thermal conductivity", "of": {"temperature_K": 300}, "method": {"name": "the phonons' Boltzmann equation with three-phonon, four-phonon and isotope scattering, and wave-like tunnelling between branches, on forces from r²SCAN+rVV10", "program": "The DFT code, phono3py 4.13 and FourPhonon 1.3, with our own scripts for the force constants", "known_error": "In our test of r²SCAN near 300 K on 44 crystals that are bonded in three dimensions, it lay typically 13% above single crystals' measured values and 50% above polycrystals', and one in ten was off by a factor of 2."}, "notes": ["The conductivity is a mean over directions, for the perfect lattice as it is at 0 K, whether or not that survives to this temperature.", "The force constants were fitted to the forces in 118 randomly displaced supercells, with Born charges found by perturbation theory with r²SCAN.", "The strongest bonds set the cubic forces' share, which says little of a loosely held atom.", "The carriers' medians are weighted by the heat that each mode carries, and that of the free path needn't be the product of the other two. These medians follow whichever modes still carry the heat, so more scattering can raise them.", "The carriers' speed along a direction is only its part that way, and the figures that name no direction are of the mean.", "Branches are counted from the lowest at each wavevector.", "The phonons' mesh has 750 wavevectors, and a listed mode's share of the heat is that of all its equivalent wavevectors together. The modes nearest Γ also stand for the longer waves that the mesh misses, so their shares, and those of the lowest frequencies, depend on the mesh.", "Tunnelling between branches is in the conductivity, and is left out of the shares of the heat and of the medians.", "An element's sites are numbered in the order in which the structure lists them.", "Wavevectors q are in the reciprocal axes of the conventional cell. After ≡ comes the shortest equivalent one.", "The values leave out spin–orbit coupling.", "The remaining notes are on the crystal's structure and ground state.", "r²SCAN+rVV10 puts Cu's and Ag's filled d levels too high, so such a compound's gap is typically 0.6 to 1.1 eV too narrow, and can close.", "With spin–orbit coupling a gap in r²SCAN+rVV10 is usually too narrow, so it needn't be nearer the real one than the gap without."], "caution": "Some of these results are doubtful; see the notes after them.", "structure": {"cell": {"a": 4.41, "b": 14.789, "c": 11.354}, "sites": [["Ba", "4c", 0, 0.2507, 0.25], ["Y", "4a", 0, 0, 0], ["Cu", "4c", 0, 0.5333, 0.25], ["Te", "4c", 0, 0.9306, 0.25], ["Te", "8f", 0, 0.3625, 0.5613]], "relaxed_in": "r²SCAN+rVV10", "starting_structure": "a calculated one from the Open Quantum Materials Database"}, "values": {"conductivity_W_per_m_K": 1.6, "conductivity_by_axis_W_per_m_K": {"a": 2.5, "b": 1.1, "c": 1.3}, "isotopically_pure_conductivity_W_per_m_K": 1.6, "conductivity_in_100_nm_grains_W_per_m_K": 1.3, "conductivity_by_axis_within_one_100_nm_grain_W_per_m_K": {"a": 2.0, "b": 0.7, "c": 1.1}, "frequency_below_which_heat_is_carried_in_100_nm_grains_cm-1": {"50%": 43, "90%": 107}, "percent_of_heat_by_the_lowest_three_branches_in_100_nm_grains": 51, "lattice_thermal_diffusivity_mm2_per_s": 1.2, "isochoric_heat_capacity_MJ_per_m3_K": 1.31, "heat_carriers": {"median_free_path_nm": 17, "median_speed_km_per_s": 1.7, "median_lifetime_ps": 11, "percent_of_heat_capacity_that_carries_half_the_heat": 2.0}, "heat_carriers_along_the_best_direction": {"median_speed_km_per_s": 1.4, "median_lifetime_ps": 9.5, "percent_of_heat_capacity_that_carries_half_the_heat": 1.4}, "heat_carriers_along_the_worst_direction": {"median_speed_km_per_s": 1.5, "median_lifetime_ps": 21, "percent_of_heat_capacity_that_carries_half_the_heat": 0.19}, "frequency_below_which_heat_is_carried_cm-1": {"50%": 36, "90%": 102}, "percent_of_heat_by_frequency_cm-1": {"0 to 20": 22, "20 to 40": 33, "40 to 60": 17, "60 to 80": 8, "80 to 100": 8, "100 to 120": 5, "120 to 140": 1, "140 to 160": 3, "over 160": 2}, "percent_of_heat_by_branch": {"1": 18, "2": 22, "3": 20, "4": 4, "5": 3, "6": 2, "7 to 36": 30}, "modes_that_carry_the_most_heat": [{"branch": 3, "at": "q = (0, 1/5, 0)", "equivalent_wavevectors": 2, "frequency_cm-1": 14, "speed_km_per_s": 3.1, "lifetime_ps": 120, "percent_of_heat": 3.4}, {"branch": 3, "at": "q = (1/15, 0, 0)", "equivalent_wavevectors": 2, "frequency_cm-1": 19, "speed_km_per_s": 3.7, "lifetime_ps": 56, "percent_of_heat": 2.8}, {"branch": 2, "at": "q = (1/15, 1/5, 0)", "equivalent_wavevectors": 4, "frequency_cm-1": 12, "speed_km_per_s": 1.8, "lifetime_ps": 120, "percent_of_heat": 2.4}, {"branch": 3, "at": "q = (1/15, 1/5, 0)", "equivalent_wavevectors": 4, "frequency_cm-1": 26, "speed_km_per_s": 3.7, "lifetime_ps": 20, "percent_of_heat": 1.7}, {"branch": 3, "at": "q = (1/15, 1/5, 1/5)", "equivalent_wavevectors": 8, "frequency_cm-1": 30, "speed_km_per_s": 3.1, "lifetime_ps": 13, "percent_of_heat": 1.5}, {"branch": 3, "at": "q = (1/15, 0, 1/5)", "equivalent_wavevectors": 4, "frequency_cm-1": 27, "speed_km_per_s": 3.2, "lifetime_ps": 21, "percent_of_heat": 1.4}, {"branch": 2, "at": "q = (1/15, 2/5, 0)", "equivalent_wavevectors": 4, "frequency_cm-1": 19, "speed_km_per_s": 2.0, "lifetime_ps": 58, "percent_of_heat": 1.2}, {"branch": 2, "at": "q = (1/15, 1/5, 1/5)", "equivalent_wavevectors": 8, "frequency_cm-1": 20, "speed_km_per_s": 1.9, "lifetime_ps": 26, "percent_of_heat": 1.2}], "heat_capacity_weighted_anharmonic_linewidth_percent_of_frequency": 2.6, "cubic_forces_at_classical_thermal_displacements_percent_of_harmonic": 22, "four_phonon_percent_of_heat_carrying_phonons_scattering": 13, "tunnelling_percent_of_conductivity": 9}, "ground_state": {"method": "r²SCAN+rVV10", "program": "dft", "energy_above_hull_meV_per_atom": 0, "magnetic_order": "none"}, "notes_on_the_results": {"notes": ["The conductivity would be 16% higher without four-phonon scattering, and 2% lower in the relaxation-time approximation.", "Our own correction for the longest sound waves, which phono3py's mesh samples poorly, gives 8% of the conductivity.", "The grains' walls are taken to scatter every phonon. The conductivity in grains includes 0.14 W/(m K) of tunnelling, which was calculated again with the walls' scattering added to the modes' widths. The values by axis within one grain include tunnelling.", "Tunnelling isn't calculated again for the mean values without four-phonon scattering and with one isotope of each element, but is held at 0.14 W/(m K).", "By the fitted force constants, the lowest optical mode at Γ is 37 cm⁻¹, with 51% of its kinetic energy on Te (36% on Te2 and 15% on Te1), 27% on Ba and 20% on Y; and the lowest mode of the waves that double the cell, at the zone-boundary point q = (1, 0, 0) ≡ (0, 1, 0), is 14 cm⁻¹, moving the atoms mostly along c, with 52% of its kinetic energy on Te (34% on Te2 and 18% on Te1), 25% on Ba and 19% on Y. Under 40 cm⁻¹ the fit can be off by tens of cm⁻¹, and can hide a weak instability. A mode can be low because its atoms are heavy, so these shares needn't show which atom is held most loosely.", "A separate calculation of its harmonic spectrum, by frozen waves, found no imaginary mode at its own wavevectors.", "The remaining notes are on the crystal's structure and ground state.", "The crystal's relaxation began in space group Pnma with 24 atoms in the primitive cell, and ended within 0.03 Å of the higher symmetry of space group Cmcm."]}, "run_times": {"this_property": ["Drawing of randomly displaced supercells: 1 s on 4 vCPUs (AMD EPYC).", "r²SCAN+rVV10 single point, 122 runs: from 10 s (36 atoms, 8 k-points) to 2.1 min (60 atoms, 6 k-points) on 16 vCPUs, summing to 61 min.", "r²SCAN DFPT permittivity and Born charges with their ground state (12 atoms, 80 k-points, 605-point k-mesh for the density and further k-points of its own for the field's response): 2.9 min on 16 vCPUs (Intel Xeon).", "phono3py and FourPhonon, phonon Boltzmann transport with three-phonon scattering and randomly sampled four-phonon processes, after a fit of force constants to given forces (12 atoms, 750 three-phonon q-points): 2.8 min on 16 vCPUs (AMD EPYC).", "Together these used 18 vCPU-hours."]}}